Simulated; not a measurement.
{"formula": "Cu2TaF8", "space_group": "P-3m1", "property": "relaxed structure and formation energy", "method": {"name": "r²SCAN+U (U = 3 eV on Cu)", "program": "dft", "known_error": "On oxides, oxysalts and halides of mono- and divalent Cu in our tests, each left out of the fit of its elements' energies, it missed measured formation enthalpies by 0.02 eV per atom on average. Its competing phases and elements may have used any of our builds. Put on one zero, their energies agreed within 0.13 meV per atom in nine of ten, but about one magnetic run in fifty ended in another state."}, "notes": ["A learned potential took the relaxation's first steps, and DFT finished it. No distortion of lower symmetry was looked for, except any that an order of spins or orbitals brings, so the crystal may be unstable against one.", "The values with spin–orbit coupling rest on a further run, with no atom moved and the spins started along c. All the others leave it out.", "The hull is built from a list of measured and predicted phases of these elements, in the same method. Most of those were relaxed by a learned potential and then loosely by DFT, which in a few left the potential's cell as it was.", "The energies of the metals with a U, and of O₂, F₂ and Cl₂, each have a shift that is fitted to measured formation enthalpies.", "The states at the Fermi level are averaged over about 0.1 eV.", "A label such as F1 counts that element's sites, in the structure's order.", "The formation energy is relative to Cu's fitted energy, bcc Ta and F₂'s fitted energy.", "Our list of phases has no other structure of this formula, so none was compared.", "r²SCAN+U can choose the wrong magnetic order, or give one to a crystal that really has none."], "caution": "Some of these results are doubtful; see the notes after them.", "structure": {"cell": {"a": 6.486, "c": 3.989}, "sites": [["Cu", "2d", "1/3", "2/3", 0.2682], ["Ta", "1a", 0, 0, 0], ["F", "2d", "1/3", "2/3", 0.7669], ["F", "6i", 0.1431, 0.8569, 0.2557]], "relaxed_in": "r²SCAN+U (U = 3 eV on Cu)", "before_relaxation": {"source": "a calculated one from the Alexandria database", "space_group": "P-3m1", "cell": {"a": 6.603, "c": 4.021}, "sites": [["Cu", "2d", "1/3", "2/3", 0.2632], ["Ta", "1a", 0, 0, 0], ["F", "2d", "1/3", "2/3", 0.7624], ["F", "6i", 0.1428, 0.8572, 0.2542]]}}, "values": {"formation_energy_eV_per_atom": -2.545, "energy_above_hull_meV_per_atom": 141, "band_gap_eV": 0.0, "states_at_fermi_level_per_eV_per_atom": 0.14, "unenhanced_sommerfeld_coefficient_mJ_per_K2_per_mol_of_atoms": 0.34, "density_g_per_cm3": 5.26, "volume_Å3_per_atom": 13.21, "magnetic_order": "ferromagnetic", "kind_of_order_is_decided_in_this_method": false, "net_moment_μB_per_formula_unit": 1.0, "formation_energy_with_spin_orbit_eV_per_atom": -2.544, "band_gap_with_spin_orbit_eV": 0.0, "states_at_fermi_level_with_spin_orbit_per_eV_per_atom": 0.14, "dimensions_of_bonding": 3, "is_polar": false, "nearest_neighbours_Å": {"Ta–F": 1.9, "Cu–F": 1.99}, "neighbours": {"Cu": "5 F (1 at 1.99, 1 at 2.00 and 3 at 2.14 Å) [CuF₅ trigonal bipyramid]", "Ta": "6 F at 1.90 Å [TaF₆ octahedron, angles 86 to 94°]", "F1": "2 Cu at 1.99 and 2.00 Å (180° apart)", "F2": "1 Ta at 1.90 Å and 1 Cu at 2.14 Å (Ta–F–Cu 149°)"}, "shortest_distances_of_other_pairs_Å": {"Cu–Ta": 3.89, "Cu–Cu": 3.99, "Ta–Ta": 3.99}, "lowest_mixture_of_other_formulas": [{"formula": "CuTa2F12", "space_group": "P-1", "share_of_atoms": 0.682, "formation_energy_eV_per_atom": -3.188, "structure_is_by_analogy": true}, {"formula": "CuF2", "space_group": "P2_1/c", "share_of_atoms": 0.273, "formation_energy_eV_per_atom": -1.878, "structure_is_from": "the Materials Project"}, {"formula": "Cu", "share_of_atoms": 0.045}], "energy_above_that_mixture_meV_per_atom": 141}, "notes_on_the_results": {"notes": ["Through its 5 F, Cu shares corners with 2 Cu (Cu–F–Cu 180°) and 3 Ta. Through its 6 F, Ta shares corners with 6 Cu.", "The lowest calculated mixture of competing phases rests on the fitted energy of Cu, with which that metal's compounds are usually off by 0.1 eV for each of its atoms, and seldom by over 0.3. Alloys and other metal-rich compounds of Cu are left out in r²SCAN+U, and one of them might lower the mixture.", "The magnetic order is undecided, since the lowest states are too close to rank with confidence.", "The Cu ions lie on a symmetry axis and, by a rough count from the net moment, may have their d level partly filled, and no run started from a Jahn–Teller distortion that alternates from ion to ion. So r²SCAN+U could have missed a gap that needs such a distortion, or an order of the orbitals or charges.", "Occupations of the d shells' natural orbitals, out of 1 for each spin, with U = 3 eV on Cu: Cu, majority 1.00 × 4, 0.99 and minority 1.00 × 2, 0.99 × 2, 0.58.", "The electrons with a U may settle in several states, and this is the lowest that a search found in this cell.", "Its Fermi level lies about 0.6 eV above a gap of about 1.2 eV, with 1 electron between them for every 11 atoms, and about 0.5 eV below a gap of about 0.7 eV, with 1 hole between them for every 11 atoms.", "The crystal comes out as a metal with its U, which suits insulators: a U favours moments, and an order of charges or orbitals that would open a gap can be missed."]}, "run_times": {"relaxation_and_ground_state": ["The learned potential PET-MAD, first guess at the structure, which DFT may not use (11 atoms): 11 s on 4 vCPUs (Intel Xeon).", "r²SCAN+U single point, 11 runs (11 atoms): from 9 s (36 k-points, spin-polarised, light settings) to 20 s (288 k-points, spin-polarised, light settings) on 4 vCPUs, summing to 2.6 min.", "r²SCAN+U single point, 11 runs (spin-polarised): from 8 s (22 atoms, 5×5×5 k-mesh, light settings) to 43 s (44 atoms, 72 k-points, light settings) on 16 vCPUs (AMD EPYC), summing to 3.4 min.", "r²SCAN+U search for the lowest filling of the orbitals, 2 runs (11 atoms, 36 k-points, spin-polarised, light settings): 9 to 36 s each on 4 vCPUs.", "r²SCAN+U relaxation (11 atoms, 288 k-points, spin-polarised, 6 steps): 14 s on 16 vCPUs (AMD EPYC).", "r²SCAN+U single point with band energies, 2 runs (11 atoms, 832 k-points, spin-polarised): 12 s (bands at 27 k-points) and 21 s (bands at 213 k-points) on 16 vCPUs (AMD EPYC).", "r²SCAN+U single point with density of states (11 atoms, 200 k-points, 1,600-point k-mesh for the density of states, spin-polarised): 13 s on 16 vCPUs (AMD EPYC).", "r²SCAN+U+SOC single point with density of states (11 atoms, 200 k-points, 1,600-point k-mesh for the density of states): 31 s on 16 vCPUs (AMD EPYC).", "Together these used 92 vCPU-minutes."]}}